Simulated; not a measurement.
{"formula": "CaMg2Rh2", "space_group": "P4/mbm", "property": "plasma frequency and Fermi velocity", "method": {"name": "r²SCAN", "program": "The DFT code and BoltzTraP2 26.3.1", "known_error": "In our tests on 28 metals, its plasma frequencies missed the measured ones by 13% in the median and were mostly too high, most of all in the magnets Fe and FeSn, at 1.7 and 2.6 times the measured."}, "notes": ["BoltzTraP2 interpolated the bands from 128 irreducible k-points. The sums over the Fermi surface are at 300 K, without spin–orbit coupling. The plasma frequency is Drude's, unscreened. All electrons are taken to have one mean free path λ, which isn't calculated. Correlations that make electrons heavier are left out."], "values": {"plasma_frequency_eV": 4.24, "rms_fermi_velocity_1e5_m_per_s": 6.36, "resistivity_times_mean_free_path_1e-16_ohm_m2": 18.2, "lowest_plasma_frequency_eV": 3.63, "highest_plasma_frequency_eV": 5.24, "resistivity_times_mean_free_path_along_best_axis_1e-16_ohm_m2": 12.9, "resistivity_times_mean_free_path_along_worst_axis_1e-16_ohm_m2": 22.9}, "structure": {"cell": {"a": 7.618, "c": 3.047}, "sites": [["Ca", "2a", 0, 0, 0], ["Mg", "4g", 0.1288, 0.6288, 0], ["Rh", "4h", 0.3348, 0.8348, 0.5]], "relaxed_in": "r²SCAN", "starting_structure": "a calculated one from the Alexandria database"}, "ground_state": {"method": "r²SCAN", "program": "dft", "energy_above_hull_meV_per_atom": 73, "magnetic_order": "none"}, "notes_on_the_results": {"notes": ["The plasma frequency is 3.63 eV in the ab plane and 5.24 along c, with a root mean square of 4.24. On their own k-mesh, these sums have 0.30 states per eV and atom at the Fermi level.", "The resistivity times λ is 22.9 × 10⁻¹⁶ Ω m² in the ab plane and 12.9 along c, with a harmonic mean of 18.2."]}, "run_times": {"this_property": ["r²SCAN single point with band energies (10 atoms, 252 k-points, bands at 54 k-points): 17 s on 4 vCPUs (AMD EPYC).", "r²SCAN single point with band energies, 2 runs (10 atoms, 252 k-points): 7 s (bands at 128 k-points) and 7 s (bands at 320 k-points) on 16 vCPUs (AMD EPYC).", "BoltzTraP2, band interpolation and Boltzmann transport, 2 runs (10 atoms, 7 bands): 6 s (54 irreducible k-points) and 7 s (128 irreducible k-points) on 4 vCPUs (AMD EPYC).", "Together these used 5.7 vCPU-minutes."]}}